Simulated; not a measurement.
{"series": "A molecule breaks one of a surface atom's bonds (the etchant: CHF₃; the proton's relay: none; the atom's end groups: F; the atom's bonds to the solid: 3; the kind of bond: one to the solid)", "what_changes": "the surface and its site", "about": "These values are gathered from the members' own records, and the series may have further members that aren't given here. A pair of members is compared in the methods that have both. The methods disagree on it if two put it in opposite orders, each by more than any stated margin, and it's otherwise too close to tell if one is within that margin. Signs are counted likewise. A percentage is null where the mean size is within the margin. Agreement between methods doesn't show that they're right.", "quantities": [{"quantity": "the barrier from the lowest earlier minimum on the surface to the saddle, in eV", "methods_and_checks": [{"for": ["amorphous SiO₂ with 4.1 F per nm²; site 1; (*O)₃SiF; bond to *O (a back bond)", "amorphous SiO₂ with 4.1 OH per nm²; site 1; (*O)₃SiF; bond to *O (a back bond)", "α-cristobalite SiO₂(101) with 4.9 F per nm²; site 1; (*O)₃SiF; bond to *O (a back bond)", "α-cristobalite SiO₂(101) with 4.9 single silanols per nm²; site 1; (*O)₃SiF; bond to *O (a back bond)", "β-Si₃N₄(0001) with 6.0 F and 6.0 NH per nm²; site 1; (*N)₂(*NH)SiF; bond to *NH (a back bond)"], "about": "Plane-wave PAW DFT on slabs in VASP 6.6.1, with no zero-point terms. A learned potential proposed the structures, r²SCAN+rVV10 converged them, and any other method is a single point on those. Where 17 saddles from the same search were set against experiments, mostly for small molecules on silicon and metals, r²SCAN+rVV10's energy from the gas was off by 0.38 eV on average (70% of their mean size), and too low in 16. Against seven measured activation energies of eliminations from silanes, halodisilanes and germanes in the gas, r²SCAN+rVV10 with zero-point terms was off by 0.18 eV on average (8%), and missed our mark on the changes between like reactions (0.28 eV off, or about 100% of their mean size). On those molecules ωB97M-V (7%) and CCSD(T) (5%) met our marks. The highest step of one atom's removal didn't predict the measured activation energies of eight whole etches of Si and SiO₂, and missed our mark. Three of those, all by halogens or their atoms, had a stage for which no path to a stable product was found, and the other five were off by 0.8 eV on average (about 80%). These checks, and any counts of repeated searches, are from calculations in our DFT code, another code. The quickest 26 of 28 steps that were searched afresh in both codes had the same sort of outcome, though in one a search found only a part of the path. Their r²SCAN+rVV10 barriers and other energies differed by a mean 0.018 eV (under 2%), and by at most 0.05 eV but for two reaction energies (0.13 and 0.28 eV), whose searches probably found different products. The other 2 weren't compared. RPBE has no dispersion term, so can put a state that dispersion binds, as it does a large adsorbed molecule, far too high. The methods' agreement is therefore also counted without it. A value “on a cluster” is a hybrid's on the slab, corrected to the named method on a cluster that is cut from it, and so isn't independent of that hybrid's."}, {"for": ["amorphous Si₃N₄ with 4.3 F and 4.3 NH per nm²; site 1; (*N)₃SiF; bond to *N (a back bond)", "amorphous Si₃N₄ with 4.3 F and 4.3 NH per nm²; site 2; (*N)₂(*NH)SiF; bond to *NH (a back bond)"], "about": "Plane-wave PAW DFT on slabs in VASP 6.6.1, with no zero-point terms. A learned potential proposed the structures, r²SCAN+rVV10 converged them, and any other method is a single point on those. Where 17 saddles from the same search were set against experiments, mostly for small molecules on silicon and metals, r²SCAN+rVV10's energy from the gas was off by 0.38 eV on average (70% of their mean size), and too low in 16. Against seven measured activation energies of eliminations from silanes, halodisilanes and germanes in the gas, r²SCAN+rVV10 with zero-point terms was off by 0.18 eV on average (8%), and missed our mark on the changes between like reactions (0.28 eV off, or about 100% of their mean size). On those molecules ωB97M-V (7%) and CCSD(T) (5%) met our marks. The highest step of one atom's removal didn't predict the measured activation energies of eight whole etches of Si and SiO₂, and missed our mark. Three of those, all by halogens or their atoms, had a stage for which no path to a stable product was found, and the other five were off by 0.8 eV on average (about 80%). These checks, and any counts of repeated searches, are from calculations in our DFT code, another code. The quickest 26 of 28 steps that were searched afresh in both codes had the same sort of outcome, though in one a search found only a part of the path. Their r²SCAN+rVV10 barriers and other energies differed by a mean 0.018 eV (under 2%), and by at most 0.05 eV but for two reaction energies (0.13 and 0.28 eV), whose searches probably found different products. The other 2 weren't compared. RPBE has no dispersion term, so can put a state that dispersion binds, as it does a large adsorbed molecule, far too high. The methods' agreement is therefore also counted without it."}], "members": [{"member": "amorphous SiO₂ with 4.1 F per nm²; site 1; (*O)₃SiF; bond to *O (a back bond)", "note": "Its own record lists a doubt.", "r²SCAN+rVV10": 2.85, "CCSD(T) on a cluster": 3.19, "HSE06-D3(BJ)": 3.13, "rev-vdW-DF2": 2.71, "RPBE": 3.1, "ωB97M-V on a cluster": 3.04}, {"member": "amorphous SiO₂ with 4.1 OH per nm²; site 1; (*O)₃SiF; bond to *O (a back bond)", "note": "Its own record lists a doubt. Its saddle is very loose, or another motion's. It counts from a form of the surface 0.25 eV below the prepared one.", "r²SCAN+rVV10": 2.38, "CCSD(T) on a cluster": 2.52, "HSE06-D3(BJ)": 2.52, "rev-vdW-DF2": 2.25, "RPBE": 2.33, "ωB97M-V on a cluster": 2.39}, {"member": "amorphous Si₃N₄ with 4.3 F and 4.3 NH per nm²; site 1; (*N)₃SiF; bond to *N (a back bond)", "note": "Its own record lists a doubt.", "r²SCAN+rVV10": 3.06, "HSE06-D3(BJ)": 3.45, "rev-vdW-DF2": 2.93, "RPBE": 3.35}, {"member": "amorphous Si₃N₄ with 4.3 F and 4.3 NH per nm²; site 2; (*N)₂(*NH)SiF; bond to *NH (a back bond)", "note": "Other bonds changed too, so its value isn't this step's. One of its states has no gap, and so no true spin state."}, {"member": "α-cristobalite SiO₂(101) with 4.9 F per nm²; site 1; (*O)₃SiF; bond to *O (a back bond)", "r²SCAN+rVV10": 2.8, "CCSD(T) on a cluster": 3.12, "HSE06-D3(BJ)": 3.05, "rev-vdW-DF2": 2.68, "RPBE": 2.97, "ωB97M-V on a cluster": 2.95}, {"member": "α-cristobalite SiO₂(101) with 4.9 single silanols per nm²; site 1; (*O)₃SiF; bond to *O (a back bond)", "r²SCAN+rVV10": 2.8, "CCSD(T) on a cluster": 3.18, "HSE06-D3(BJ)": 3.1, "rev-vdW-DF2": 2.73, "RPBE": 3.08, "ωB97M-V on a cluster": 3.0}, {"member": "β-Si₃N₄(0001) with 6.0 F and 6.0 NH per nm²; site 1; (*N)₂(*NH)SiF; bond to *NH (a back bond)", "note": "Its own record lists a doubt. The bond may stay as a dative one, so this is an addition across it.", "r²SCAN+rVV10": 3.65, "CCSD(T) on a cluster": 4.03, "HSE06-D3(BJ)": 4.01, "rev-vdW-DF2": 3.56, "RPBE": 4.22, "ωB97M-V on a cluster": 4.0}], "agreement": {"margin": 0.03, "all methods but CCSD(T) on a cluster and RPBE and ωB97M-V on a cluster": {"on_each_member's_sign": {"agree": 6, "disagree": 0}, "on_each_pair's_order": {"agree": 12, "disagree": 0, "too_close_to_tell": 3}}, "all methods": {"on_each_member's_sign": {"agree": 6, "disagree": 0}, "on_each_pair's_order": {"agree": 12, "disagree": 0, "too_close_to_tell": 3}}, "HSE06-D3(BJ) against r²SCAN+rVV10": {"on_each_member's_sign": {"agree": 6, "disagree": 0}, "on_each_pair's_order": {"agree": 13, "disagree": 0, "too_close_to_tell": 2}, "mean_difference": 0.287, "mean_absolute_difference_as_percent_of_the_mean_size": 9.8, "mean_absolute_difference_in_changes_between_members_as_percent_of_their_mean_size": 22.3}, "rev-vdW-DF2 against r²SCAN+rVV10": {"on_each_member's_sign": {"agree": 6, "disagree": 0}, "on_each_pair's_order": {"agree": 12, "disagree": 0, "too_close_to_tell": 3}, "mean_difference": -0.113, "mean_absolute_difference_as_percent_of_the_mean_size": 3.9, "mean_absolute_difference_in_changes_between_members_as_percent_of_their_mean_size": 6.7}, "RPBE against r²SCAN+rVV10": {"on_each_member's_sign": {"agree": 6, "disagree": 0}, "on_each_pair's_order": {"agree": 13, "disagree": 0, "too_close_to_tell": 2}, "mean_difference": 0.252, "mean_absolute_difference_as_percent_of_the_mean_size": 9.2, "mean_absolute_difference_in_changes_between_members_as_percent_of_their_mean_size": 48.6}, "CCSD(T) on a cluster against r²SCAN+rVV10": {"on_each_member's_sign": {"agree": 5, "disagree": 0}, "on_each_pair's_order": {"agree": 8, "disagree": 0, "too_close_to_tell": 2}, "mean_difference": 0.312, "mean_absolute_difference_as_percent_of_the_mean_size": 10.8, "mean_absolute_difference_in_changes_between_members_as_percent_of_their_mean_size": 20.8}, "ωB97M-V on a cluster against r²SCAN+rVV10": {"on_each_member's_sign": {"agree": 5, "disagree": 0}, "on_each_pair's_order": {"agree": 9, "disagree": 0, "too_close_to_tell": 1}, "mean_difference": 0.18, "mean_absolute_difference_as_percent_of_the_mean_size": 6.2, "mean_absolute_difference_in_changes_between_members_as_percent_of_their_mean_size": 28.2}}}, {"quantity": "the largest rise on the whole way from the reactants to the products, any desorption included, in eV", "methods_and_checks": [{"for": ["amorphous SiO₂ with 4.1 F per nm²; site 1; (*O)₃SiF; bond to *O (a back bond)", "amorphous SiO₂ with 4.1 OH per nm²; site 1; (*O)₃SiF; bond to *O (a back bond)", "α-cristobalite SiO₂(101) with 4.9 F per nm²; site 1; (*O)₃SiF; bond to *O (a back bond)", "α-cristobalite SiO₂(101) with 4.9 single silanols per nm²; site 1; (*O)₃SiF; bond to *O (a back bond)", "β-Si₃N₄(0001) with 6.0 F and 6.0 NH per nm²; site 1; (*N)₂(*NH)SiF; bond to *NH (a back bond)"], "about": "Plane-wave PAW DFT on slabs in VASP 6.6.1, with no zero-point terms. A learned potential proposed the structures, r²SCAN+rVV10 converged them, and any other method is a single point on those. Where 17 saddles from the same search were set against experiments, mostly for small molecules on silicon and metals, r²SCAN+rVV10's energy from the gas was off by 0.38 eV on average (70% of their mean size), and too low in 16. Against seven measured activation energies of eliminations from silanes, halodisilanes and germanes in the gas, r²SCAN+rVV10 with zero-point terms was off by 0.18 eV on average (8%), and missed our mark on the changes between like reactions (0.28 eV off, or about 100% of their mean size). On those molecules ωB97M-V (7%) and CCSD(T) (5%) met our marks. The highest step of one atom's removal didn't predict the measured activation energies of eight whole etches of Si and SiO₂, and missed our mark. Three of those, all by halogens or their atoms, had a stage for which no path to a stable product was found, and the other five were off by 0.8 eV on average (about 80%). These checks, and any counts of repeated searches, are from calculations in our DFT code, another code. The quickest 26 of 28 steps that were searched afresh in both codes had the same sort of outcome, though in one a search found only a part of the path. Their r²SCAN+rVV10 barriers and other energies differed by a mean 0.018 eV (under 2%), and by at most 0.05 eV but for two reaction energies (0.13 and 0.28 eV), whose searches probably found different products. The other 2 weren't compared. RPBE has no dispersion term, so can put a state that dispersion binds, as it does a large adsorbed molecule, far too high. The methods' agreement is therefore also counted without it. A value “on a cluster” is a hybrid's on the slab, corrected to the named method on a cluster that is cut from it, and so isn't independent of that hybrid's."}, {"for": ["amorphous Si₃N₄ with 4.3 F and 4.3 NH per nm²; site 1; (*N)₃SiF; bond to *N (a back bond)", "amorphous Si₃N₄ with 4.3 F and 4.3 NH per nm²; site 2; (*N)₂(*NH)SiF; bond to *NH (a back bond)"], "about": "Plane-wave PAW DFT on slabs in VASP 6.6.1, with no zero-point terms. A learned potential proposed the structures, r²SCAN+rVV10 converged them, and any other method is a single point on those. Where 17 saddles from the same search were set against experiments, mostly for small molecules on silicon and metals, r²SCAN+rVV10's energy from the gas was off by 0.38 eV on average (70% of their mean size), and too low in 16. Against seven measured activation energies of eliminations from silanes, halodisilanes and germanes in the gas, r²SCAN+rVV10 with zero-point terms was off by 0.18 eV on average (8%), and missed our mark on the changes between like reactions (0.28 eV off, or about 100% of their mean size). On those molecules ωB97M-V (7%) and CCSD(T) (5%) met our marks. The highest step of one atom's removal didn't predict the measured activation energies of eight whole etches of Si and SiO₂, and missed our mark. Three of those, all by halogens or their atoms, had a stage for which no path to a stable product was found, and the other five were off by 0.8 eV on average (about 80%). These checks, and any counts of repeated searches, are from calculations in our DFT code, another code. The quickest 26 of 28 steps that were searched afresh in both codes had the same sort of outcome, though in one a search found only a part of the path. Their r²SCAN+rVV10 barriers and other energies differed by a mean 0.018 eV (under 2%), and by at most 0.05 eV but for two reaction energies (0.13 and 0.28 eV), whose searches probably found different products. The other 2 weren't compared. RPBE has no dispersion term, so can put a state that dispersion binds, as it does a large adsorbed molecule, far too high. The methods' agreement is therefore also counted without it."}], "members": [{"member": "amorphous SiO₂ with 4.1 F per nm²; site 1; (*O)₃SiF; bond to *O (a back bond)", "note": "Its own record lists a doubt.", "r²SCAN+rVV10": 2.85, "CCSD(T) on a cluster": 3.19, "HSE06-D3(BJ)": 3.13, "rev-vdW-DF2": 2.71, "RPBE": 3.24, "ωB97M-V on a cluster": 3.04}, {"member": "amorphous SiO₂ with 4.1 OH per nm²; site 1; (*O)₃SiF; bond to *O (a back bond)", "note": "Its own record lists a doubt. Its saddle is very loose, or another motion's. It counts from a form of the surface 0.25 eV below the prepared one.", "r²SCAN+rVV10": 2.38, "CCSD(T) on a cluster": 2.52, "HSE06-D3(BJ)": 2.52, "rev-vdW-DF2": 2.25, "RPBE": 2.65, "ωB97M-V on a cluster": 2.39}, {"member": "amorphous Si₃N₄ with 4.3 F and 4.3 NH per nm²; site 1; (*N)₃SiF; bond to *N (a back bond)", "note": "Its own record lists a doubt.", "r²SCAN+rVV10": 3.06, "HSE06-D3(BJ)": 3.45, "rev-vdW-DF2": 2.93, "RPBE": 3.44}, {"member": "amorphous Si₃N₄ with 4.3 F and 4.3 NH per nm²; site 2; (*N)₂(*NH)SiF; bond to *NH (a back bond)", "note": "Other bonds changed too, so its value isn't this step's. One of its states has no gap, and so no true spin state."}, {"member": "α-cristobalite SiO₂(101) with 4.9 F per nm²; site 1; (*O)₃SiF; bond to *O (a back bond)", "r²SCAN+rVV10": 2.8, "CCSD(T) on a cluster": 3.12, "HSE06-D3(BJ)": 3.05, "rev-vdW-DF2": 2.68, "RPBE": 3.1, "ωB97M-V on a cluster": 2.95}, {"member": "α-cristobalite SiO₂(101) with 4.9 single silanols per nm²; site 1; (*O)₃SiF; bond to *O (a back bond)", "r²SCAN+rVV10": 2.8, "CCSD(T) on a cluster": 3.18, "HSE06-D3(BJ)": 3.1, "rev-vdW-DF2": 2.73, "RPBE": 3.16, "ωB97M-V on a cluster": 3.0}, {"member": "β-Si₃N₄(0001) with 6.0 F and 6.0 NH per nm²; site 1; (*N)₂(*NH)SiF; bond to *NH (a back bond)", "note": "Its own record lists a doubt. The bond may stay as a dative one, so this is an addition across it.", "r²SCAN+rVV10": 3.65, "CCSD(T) on a cluster": 4.03, "HSE06-D3(BJ)": 4.01, "rev-vdW-DF2": 3.56, "RPBE": 4.47, "ωB97M-V on a cluster": 4.0}], "agreement": {"margin": 0.03, "all methods but CCSD(T) on a cluster and RPBE and ωB97M-V on a cluster": {"on_each_member's_sign": {"agree": 6, "disagree": 0}, "on_each_pair's_order": {"agree": 12, "disagree": 0, "too_close_to_tell": 3}}, "all methods": {"on_each_member's_sign": {"agree": 6, "disagree": 0}, "on_each_pair's_order": {"agree": 12, "disagree": 0, "too_close_to_tell": 3}}, "HSE06-D3(BJ) against r²SCAN+rVV10": {"on_each_member's_sign": {"agree": 6, "disagree": 0}, "on_each_pair's_order": {"agree": 13, "disagree": 0, "too_close_to_tell": 2}, "mean_difference": 0.287, "mean_absolute_difference_as_percent_of_the_mean_size": 9.8, "mean_absolute_difference_in_changes_between_members_as_percent_of_their_mean_size": 22.3}, "rev-vdW-DF2 against r²SCAN+rVV10": {"on_each_member's_sign": {"agree": 6, "disagree": 0}, "on_each_pair's_order": {"agree": 12, "disagree": 0, "too_close_to_tell": 3}, "mean_difference": -0.113, "mean_absolute_difference_as_percent_of_the_mean_size": 3.9, "mean_absolute_difference_in_changes_between_members_as_percent_of_their_mean_size": 6.7}, "RPBE against r²SCAN+rVV10": {"on_each_member's_sign": {"agree": 6, "disagree": 0}, "on_each_pair's_order": {"agree": 14, "disagree": 0, "too_close_to_tell": 1}, "mean_difference": 0.42, "mean_absolute_difference_as_percent_of_the_mean_size": 14.4, "mean_absolute_difference_in_changes_between_members_as_percent_of_their_mean_size": 42.3}, "CCSD(T) on a cluster against r²SCAN+rVV10": {"on_each_member's_sign": {"agree": 5, "disagree": 0}, "on_each_pair's_order": {"agree": 8, "disagree": 0, "too_close_to_tell": 2}, "mean_difference": 0.312, "mean_absolute_difference_as_percent_of_the_mean_size": 10.8, "mean_absolute_difference_in_changes_between_members_as_percent_of_their_mean_size": 20.8}, "ωB97M-V on a cluster against r²SCAN+rVV10": {"on_each_member's_sign": {"agree": 5, "disagree": 0}, "on_each_pair's_order": {"agree": 9, "disagree": 0, "too_close_to_tell": 1}, "mean_difference": 0.18, "mean_absolute_difference_as_percent_of_the_mean_size": 6.2, "mean_absolute_difference_in_changes_between_members_as_percent_of_their_mean_size": 28.2}}}, {"quantity": "the saddle's energy from the gas, in eV", "methods_and_checks": [{"for": ["amorphous SiO₂ with 4.1 F per nm²; site 1; (*O)₃SiF; bond to *O (a back bond)", "amorphous SiO₂ with 4.1 OH per nm²; site 1; (*O)₃SiF; bond to *O (a back bond)", "α-cristobalite SiO₂(101) with 4.9 F per nm²; site 1; (*O)₃SiF; bond to *O (a back bond)", "α-cristobalite SiO₂(101) with 4.9 single silanols per nm²; site 1; (*O)₃SiF; bond to *O (a back bond)", "β-Si₃N₄(0001) with 6.0 F and 6.0 NH per nm²; site 1; (*N)₂(*NH)SiF; bond to *NH (a back bond)"], "about": "Plane-wave PAW DFT on slabs in VASP 6.6.1, with no zero-point terms. A learned potential proposed the structures, r²SCAN+rVV10 converged them, and any other method is a single point on those. Where 17 saddles from the same search were set against experiments, mostly for small molecules on silicon and metals, r²SCAN+rVV10's energy from the gas was off by 0.38 eV on average (70% of their mean size), and too low in 16. Against seven measured activation energies of eliminations from silanes, halodisilanes and germanes in the gas, r²SCAN+rVV10 with zero-point terms was off by 0.18 eV on average (8%), and missed our mark on the changes between like reactions (0.28 eV off, or about 100% of their mean size). On those molecules ωB97M-V (7%) and CCSD(T) (5%) met our marks. The highest step of one atom's removal didn't predict the measured activation energies of eight whole etches of Si and SiO₂, and missed our mark. Three of those, all by halogens or their atoms, had a stage for which no path to a stable product was found, and the other five were off by 0.8 eV on average (about 80%). These checks, and any counts of repeated searches, are from calculations in our DFT code, another code. The quickest 26 of 28 steps that were searched afresh in both codes had the same sort of outcome, though in one a search found only a part of the path. Their r²SCAN+rVV10 barriers and other energies differed by a mean 0.018 eV (under 2%), and by at most 0.05 eV but for two reaction energies (0.13 and 0.28 eV), whose searches probably found different products. The other 2 weren't compared. RPBE has no dispersion term, so can put a state that dispersion binds, as it does a large adsorbed molecule, far too high. The methods' agreement is therefore also counted without it. A value “on a cluster” is a hybrid's on the slab, corrected to the named method on a cluster that is cut from it, and so isn't independent of that hybrid's."}, {"for": ["amorphous Si₃N₄ with 4.3 F and 4.3 NH per nm²; site 1; (*N)₃SiF; bond to *N (a back bond)", "amorphous Si₃N₄ with 4.3 F and 4.3 NH per nm²; site 2; (*N)₂(*NH)SiF; bond to *NH (a back bond)"], "about": "Plane-wave PAW DFT on slabs in VASP 6.6.1, with no zero-point terms. A learned potential proposed the structures, r²SCAN+rVV10 converged them, and any other method is a single point on those. Where 17 saddles from the same search were set against experiments, mostly for small molecules on silicon and metals, r²SCAN+rVV10's energy from the gas was off by 0.38 eV on average (70% of their mean size), and too low in 16. Against seven measured activation energies of eliminations from silanes, halodisilanes and germanes in the gas, r²SCAN+rVV10 with zero-point terms was off by 0.18 eV on average (8%), and missed our mark on the changes between like reactions (0.28 eV off, or about 100% of their mean size). On those molecules ωB97M-V (7%) and CCSD(T) (5%) met our marks. The highest step of one atom's removal didn't predict the measured activation energies of eight whole etches of Si and SiO₂, and missed our mark. Three of those, all by halogens or their atoms, had a stage for which no path to a stable product was found, and the other five were off by 0.8 eV on average (about 80%). These checks, and any counts of repeated searches, are from calculations in our DFT code, another code. The quickest 26 of 28 steps that were searched afresh in both codes had the same sort of outcome, though in one a search found only a part of the path. Their r²SCAN+rVV10 barriers and other energies differed by a mean 0.018 eV (under 2%), and by at most 0.05 eV but for two reaction energies (0.13 and 0.28 eV), whose searches probably found different products. The other 2 weren't compared. RPBE has no dispersion term, so can put a state that dispersion binds, as it does a large adsorbed molecule, far too high. The methods' agreement is therefore also counted without it."}], "members": [{"member": "amorphous SiO₂ with 4.1 F per nm²; site 1; (*O)₃SiF; bond to *O (a back bond)", "note": "Its own record lists a doubt.", "r²SCAN+rVV10": 2.45, "CCSD(T) on a cluster": 2.88, "HSE06-D3(BJ)": 2.81, "rev-vdW-DF2": 2.38, "RPBE": 3.24, "ωB97M-V on a cluster": 2.72}, {"member": "amorphous SiO₂ with 4.1 OH per nm²; site 1; (*O)₃SiF; bond to *O (a back bond)", "note": "Its own record lists a doubt. Its saddle is very loose, or another motion's. It counts from a form of the surface 0.25 eV below the prepared one.", "r²SCAN+rVV10": 1.98, "CCSD(T) on a cluster": 2.22, "HSE06-D3(BJ)": 2.25, "rev-vdW-DF2": 1.94, "RPBE": 2.65, "ωB97M-V on a cluster": 2.08}, {"member": "amorphous Si₃N₄ with 4.3 F and 4.3 NH per nm²; site 1; (*N)₃SiF; bond to *N (a back bond)", "note": "Its own record lists a doubt.", "r²SCAN+rVV10": 2.72, "HSE06-D3(BJ)": 3.17, "rev-vdW-DF2": 2.65, "RPBE": 3.44}, {"member": "amorphous Si₃N₄ with 4.3 F and 4.3 NH per nm²; site 2; (*N)₂(*NH)SiF; bond to *NH (a back bond)", "note": "Other bonds changed too, so its value isn't this step's. One of its states has no gap, and so no true spin state."}, {"member": "α-cristobalite SiO₂(101) with 4.9 F per nm²; site 1; (*O)₃SiF; bond to *O (a back bond)", "r²SCAN+rVV10": 2.53, "CCSD(T) on a cluster": 2.93, "HSE06-D3(BJ)": 2.88, "rev-vdW-DF2": 2.48, "RPBE": 3.1, "ωB97M-V on a cluster": 2.75}, {"member": "α-cristobalite SiO₂(101) with 4.9 single silanols per nm²; site 1; (*O)₃SiF; bond to *O (a back bond)", "r²SCAN+rVV10": 2.41, "CCSD(T) on a cluster": 2.88, "HSE06-D3(BJ)": 2.79, "rev-vdW-DF2": 2.41, "RPBE": 3.16, "ωB97M-V on a cluster": 2.7}, {"member": "β-Si₃N₄(0001) with 6.0 F and 6.0 NH per nm²; site 1; (*N)₂(*NH)SiF; bond to *NH (a back bond)", "note": "Its own record lists a doubt. The bond may stay as a dative one, so this is an addition across it.", "r²SCAN+rVV10": 3.3, "CCSD(T) on a cluster": 3.8, "HSE06-D3(BJ)": 3.79, "rev-vdW-DF2": 3.33, "RPBE": 4.47, "ωB97M-V on a cluster": 3.76}], "agreement": {"margin": 0.03, "all methods but CCSD(T) on a cluster and RPBE and ωB97M-V on a cluster": {"on_each_member's_sign": {"agree": 6, "disagree": 0}, "on_each_pair's_order": {"agree": 14, "disagree": 0, "too_close_to_tell": 1}}, "all methods": {"on_each_member's_sign": {"agree": 6, "disagree": 0}, "on_each_pair's_order": {"agree": 12, "disagree": 2, "too_close_to_tell": 1}}, "HSE06-D3(BJ) against r²SCAN+rVV10": {"on_each_member's_sign": {"agree": 6, "disagree": 0}, "on_each_pair's_order": {"agree": 14, "disagree": 0, "too_close_to_tell": 1}, "mean_difference": 0.383, "mean_absolute_difference_as_percent_of_the_mean_size": 14.9, "mean_absolute_difference_in_changes_between_members_as_percent_of_their_mean_size": 18.7}, "rev-vdW-DF2 against r²SCAN+rVV10": {"on_each_member's_sign": {"agree": 6, "disagree": 0}, "on_each_pair's_order": {"agree": 14, "disagree": 0, "too_close_to_tell": 1}, "mean_difference": -0.0333, "mean_absolute_difference_as_percent_of_the_mean_size": 1.7, "mean_absolute_difference_in_changes_between_members_as_percent_of_their_mean_size": 9.5}, "RPBE against r²SCAN+rVV10": {"on_each_member's_sign": {"agree": 6, "disagree": 0}, "on_each_pair's_order": {"agree": 13, "disagree": 2}, "mean_difference": 0.778, "mean_absolute_difference_as_percent_of_the_mean_size": 30.3, "mean_absolute_difference_in_changes_between_members_as_percent_of_their_mean_size": 44.5}, "CCSD(T) on a cluster against r²SCAN+rVV10": {"on_each_member's_sign": {"agree": 5, "disagree": 0}, "on_each_pair's_order": {"agree": 9, "disagree": 0, "too_close_to_tell": 1}, "mean_difference": 0.408, "mean_absolute_difference_as_percent_of_the_mean_size": 16.1, "mean_absolute_difference_in_changes_between_members_as_percent_of_their_mean_size": 21.4}, "ωB97M-V on a cluster against r²SCAN+rVV10": {"on_each_member's_sign": {"agree": 5, "disagree": 0}, "on_each_pair's_order": {"agree": 8, "disagree": 0, "too_close_to_tell": 2}, "mean_difference": 0.268, "mean_absolute_difference_as_percent_of_the_mean_size": 10.6, "mean_absolute_difference_in_changes_between_members_as_percent_of_their_mean_size": 28.6}}}, {"quantity": "the adsorption energy, in eV", "methods_and_checks": [{"for": ["amorphous SiO₂ with 4.1 F per nm²; site 1; (*O)₃SiF; bond to *O (a back bond)", "amorphous SiO₂ with 4.1 OH per nm²; site 1; (*O)₃SiF; bond to *O (a back bond)", "α-cristobalite SiO₂(101) with 4.9 F per nm²; site 1; (*O)₃SiF; bond to *O (a back bond)", "α-cristobalite SiO₂(101) with 4.9 single silanols per nm²; site 1; (*O)₃SiF; bond to *O (a back bond)", "β-Si₃N₄(0001) with 6.0 F and 6.0 NH per nm²; site 1; (*N)₂(*NH)SiF; bond to *NH (a back bond)"], "about": "Plane-wave PAW DFT on slabs in VASP 6.6.1, with no zero-point terms. A learned potential proposed the structures, r²SCAN+rVV10 converged them, and any other method is a single point on those. Where 17 saddles from the same search were set against experiments, mostly for small molecules on silicon and metals, r²SCAN+rVV10's energy from the gas was off by 0.38 eV on average (70% of their mean size), and too low in 16. Against seven measured activation energies of eliminations from silanes, halodisilanes and germanes in the gas, r²SCAN+rVV10 with zero-point terms was off by 0.18 eV on average (8%), and missed our mark on the changes between like reactions (0.28 eV off, or about 100% of their mean size). On those molecules ωB97M-V (7%) and CCSD(T) (5%) met our marks. The highest step of one atom's removal didn't predict the measured activation energies of eight whole etches of Si and SiO₂, and missed our mark. Three of those, all by halogens or their atoms, had a stage for which no path to a stable product was found, and the other five were off by 0.8 eV on average (about 80%). These checks, and any counts of repeated searches, are from calculations in our DFT code, another code. The quickest 26 of 28 steps that were searched afresh in both codes had the same sort of outcome, though in one a search found only a part of the path. Their r²SCAN+rVV10 barriers and other energies differed by a mean 0.018 eV (under 2%), and by at most 0.05 eV but for two reaction energies (0.13 and 0.28 eV), whose searches probably found different products. The other 2 weren't compared. RPBE has no dispersion term, so can put a state that dispersion binds, as it does a large adsorbed molecule, far too high. The methods' agreement is therefore also counted without it. A value “on a cluster” is a hybrid's on the slab, corrected to the named method on a cluster that is cut from it, and so isn't independent of that hybrid's."}, {"for": ["amorphous Si₃N₄ with 4.3 F and 4.3 NH per nm²; site 1; (*N)₃SiF; bond to *N (a back bond)", "amorphous Si₃N₄ with 4.3 F and 4.3 NH per nm²; site 2; (*N)₂(*NH)SiF; bond to *NH (a back bond)"], "about": "Plane-wave PAW DFT on slabs in VASP 6.6.1, with no zero-point terms. A learned potential proposed the structures, r²SCAN+rVV10 converged them, and any other method is a single point on those. Where 17 saddles from the same search were set against experiments, mostly for small molecules on silicon and metals, r²SCAN+rVV10's energy from the gas was off by 0.38 eV on average (70% of their mean size), and too low in 16. Against seven measured activation energies of eliminations from silanes, halodisilanes and germanes in the gas, r²SCAN+rVV10 with zero-point terms was off by 0.18 eV on average (8%), and missed our mark on the changes between like reactions (0.28 eV off, or about 100% of their mean size). On those molecules ωB97M-V (7%) and CCSD(T) (5%) met our marks. The highest step of one atom's removal didn't predict the measured activation energies of eight whole etches of Si and SiO₂, and missed our mark. Three of those, all by halogens or their atoms, had a stage for which no path to a stable product was found, and the other five were off by 0.8 eV on average (about 80%). These checks, and any counts of repeated searches, are from calculations in our DFT code, another code. The quickest 26 of 28 steps that were searched afresh in both codes had the same sort of outcome, though in one a search found only a part of the path. Their r²SCAN+rVV10 barriers and other energies differed by a mean 0.018 eV (under 2%), and by at most 0.05 eV but for two reaction energies (0.13 and 0.28 eV), whose searches probably found different products. The other 2 weren't compared. RPBE has no dispersion term, so can put a state that dispersion binds, as it does a large adsorbed molecule, far too high. The methods' agreement is therefore also counted without it."}], "members": [{"member": "amorphous SiO₂ with 4.1 F per nm²; site 1; (*O)₃SiF; bond to *O (a back bond)", "note": "Its own record lists a doubt.", "r²SCAN+rVV10": -0.4, "CCSD(T) on a cluster": -0.32, "HSE06-D3(BJ)": -0.31, "rev-vdW-DF2": -0.33, "RPBE": 0.15, "ωB97M-V on a cluster": -0.32}, {"member": "amorphous SiO₂ with 4.1 OH per nm²; site 1; (*O)₃SiF; bond to *O (a back bond)", "note": "Its own record lists a doubt. It counts from a form of the surface 0.25 eV below the prepared one.", "r²SCAN+rVV10": -0.4, "CCSD(T) on a cluster": -0.3, "HSE06-D3(BJ)": -0.27, "rev-vdW-DF2": -0.31, "RPBE": 0.31, "ωB97M-V on a cluster": -0.31}, {"member": "amorphous Si₃N₄ with 4.3 F and 4.3 NH per nm²; site 1; (*N)₃SiF; bond to *N (a back bond)", "note": "Its own record lists a doubt.", "r²SCAN+rVV10": -0.34, "HSE06-D3(BJ)": -0.28, "rev-vdW-DF2": -0.28, "RPBE": 0.1}, {"member": "amorphous Si₃N₄ with 4.3 F and 4.3 NH per nm²; site 2; (*N)₂(*NH)SiF; bond to *NH (a back bond)", "note": "Its own record lists a doubt. One of its states has no gap, and so no true spin state.", "r²SCAN+rVV10": -0.36, "HSE06-D3(BJ)": -0.3, "rev-vdW-DF2": -0.3, "RPBE": 0.12}, {"member": "α-cristobalite SiO₂(101) with 4.9 F per nm²; site 1; (*O)₃SiF; bond to *O (a back bond)", "r²SCAN+rVV10": -0.28, "CCSD(T) on a cluster": -0.19, "HSE06-D3(BJ)": -0.18, "rev-vdW-DF2": -0.2, "RPBE": 0.13, "ωB97M-V on a cluster": -0.2}, {"member": "α-cristobalite SiO₂(101) with 4.9 single silanols per nm²; site 1; (*O)₃SiF; bond to *O (a back bond)", "r²SCAN+rVV10": -0.39, "CCSD(T) on a cluster": -0.3, "HSE06-D3(BJ)": -0.31, "rev-vdW-DF2": -0.32, "RPBE": 0.07, "ωB97M-V on a cluster": -0.3}, {"member": "β-Si₃N₄(0001) with 6.0 F and 6.0 NH per nm²; site 1; (*N)₂(*NH)SiF; bond to *NH (a back bond)", "note": "Its own record lists a doubt. The bond may stay as a dative one, so this is an addition across it.", "r²SCAN+rVV10": -0.35, "CCSD(T) on a cluster": -0.23, "HSE06-D3(BJ)": -0.22, "rev-vdW-DF2": -0.23, "RPBE": 0.25, "ωB97M-V on a cluster": -0.24}], "agreement": {"margin": 0.03, "all methods but CCSD(T) on a cluster and RPBE and ωB97M-V on a cluster": {"on_each_member's_sign": {"agree": 7, "disagree": 0}, "on_each_pair's_order": {"agree": 8, "disagree": 0, "too_close_to_tell": 13}}, "all methods": {"on_each_member's_sign": {"agree": 0, "disagree": 7}, "on_each_pair's_order": {"agree": 3, "disagree": 6, "too_close_to_tell": 12}}, "HSE06-D3(BJ) against r²SCAN+rVV10": {"on_each_member's_sign": {"agree": 7, "disagree": 0}, "on_each_pair's_order": {"agree": 9, "disagree": 0, "too_close_to_tell": 12}, "mean_difference": 0.0929, "mean_absolute_difference_as_percent_of_the_mean_size": 25.8, "mean_absolute_difference_in_changes_between_members_as_percent_of_their_mean_size": 71.2}, "rev-vdW-DF2 against r²SCAN+rVV10": {"on_each_member's_sign": {"agree": 7, "disagree": 0}, "on_each_pair's_order": {"agree": 10, "disagree": 0, "too_close_to_tell": 11}, "mean_difference": 0.0786, "mean_absolute_difference_as_percent_of_the_mean_size": 21.8, "mean_absolute_difference_in_changes_between_members_as_percent_of_their_mean_size": 48.1}, "RPBE against r²SCAN+rVV10": {"on_each_member's_sign": {"agree": 0, "disagree": 7}, "on_each_pair's_order": {"agree": 3, "disagree": 6, "too_close_to_tell": 12}, "mean_difference": 0.521, "mean_absolute_difference_as_percent_of_the_mean_size": 144.8, "mean_absolute_difference_in_changes_between_members_as_percent_of_their_mean_size": 251.9}, "CCSD(T) on a cluster against r²SCAN+rVV10": {"on_each_member's_sign": {"agree": 5, "disagree": 0}, "on_each_pair's_order": {"agree": 7, "disagree": 0, "too_close_to_tell": 3}, "mean_difference": 0.096, "mean_absolute_difference_as_percent_of_the_mean_size": 26.4, "mean_absolute_difference_in_changes_between_members_as_percent_of_their_mean_size": 31.0}, "ωB97M-V on a cluster against r²SCAN+rVV10": {"on_each_member's_sign": {"agree": 5, "disagree": 0}, "on_each_pair's_order": {"agree": 7, "disagree": 0, "too_close_to_tell": 3}, "mean_difference": 0.09, "mean_absolute_difference_as_percent_of_the_mean_size": 24.7, "mean_absolute_difference_in_changes_between_members_as_percent_of_their_mean_size": 24.1}}}, {"quantity": "the reaction energy, in eV", "methods_and_checks": [{"for": ["amorphous SiO₂ with 4.1 F per nm²; site 1; (*O)₃SiF; bond to *O (a back bond)", "amorphous SiO₂ with 4.1 OH per nm²; site 1; (*O)₃SiF; bond to *O (a back bond)", "α-cristobalite SiO₂(101) with 4.9 F per nm²; site 1; (*O)₃SiF; bond to *O (a back bond)", "α-cristobalite SiO₂(101) with 4.9 single silanols per nm²; site 1; (*O)₃SiF; bond to *O (a back bond)", "β-Si₃N₄(0001) with 6.0 F and 6.0 NH per nm²; site 1; (*N)₂(*NH)SiF; bond to *NH (a back bond)"], "about": "Plane-wave PAW DFT on slabs in VASP 6.6.1, with no zero-point terms. A learned potential proposed the structures, r²SCAN+rVV10 converged them, and any other method is a single point on those. Where 17 saddles from the same search were set against experiments, mostly for small molecules on silicon and metals, r²SCAN+rVV10's energy from the gas was off by 0.38 eV on average (70% of their mean size), and too low in 16. Against seven measured activation energies of eliminations from silanes, halodisilanes and germanes in the gas, r²SCAN+rVV10 with zero-point terms was off by 0.18 eV on average (8%), and missed our mark on the changes between like reactions (0.28 eV off, or about 100% of their mean size). On those molecules ωB97M-V (7%) and CCSD(T) (5%) met our marks. The highest step of one atom's removal didn't predict the measured activation energies of eight whole etches of Si and SiO₂, and missed our mark. Three of those, all by halogens or their atoms, had a stage for which no path to a stable product was found, and the other five were off by 0.8 eV on average (about 80%). These checks, and any counts of repeated searches, are from calculations in our DFT code, another code. The quickest 26 of 28 steps that were searched afresh in both codes had the same sort of outcome, though in one a search found only a part of the path. Their r²SCAN+rVV10 barriers and other energies differed by a mean 0.018 eV (under 2%), and by at most 0.05 eV but for two reaction energies (0.13 and 0.28 eV), whose searches probably found different products. The other 2 weren't compared. RPBE has no dispersion term, so can put a state that dispersion binds, as it does a large adsorbed molecule, far too high. The methods' agreement is therefore also counted without it. A value “on a cluster” is a hybrid's on the slab, corrected to the named method on a cluster that is cut from it, and so isn't independent of that hybrid's."}, {"for": ["amorphous Si₃N₄ with 4.3 F and 4.3 NH per nm²; site 1; (*N)₃SiF; bond to *N (a back bond)", "amorphous Si₃N₄ with 4.3 F and 4.3 NH per nm²; site 2; (*N)₂(*NH)SiF; bond to *NH (a back bond)"], "about": "Plane-wave PAW DFT on slabs in VASP 6.6.1, with no zero-point terms. A learned potential proposed the structures, r²SCAN+rVV10 converged them, and any other method is a single point on those. Where 17 saddles from the same search were set against experiments, mostly for small molecules on silicon and metals, r²SCAN+rVV10's energy from the gas was off by 0.38 eV on average (70% of their mean size), and too low in 16. Against seven measured activation energies of eliminations from silanes, halodisilanes and germanes in the gas, r²SCAN+rVV10 with zero-point terms was off by 0.18 eV on average (8%), and missed our mark on the changes between like reactions (0.28 eV off, or about 100% of their mean size). On those molecules ωB97M-V (7%) and CCSD(T) (5%) met our marks. The highest step of one atom's removal didn't predict the measured activation energies of eight whole etches of Si and SiO₂, and missed our mark. Three of those, all by halogens or their atoms, had a stage for which no path to a stable product was found, and the other five were off by 0.8 eV on average (about 80%). These checks, and any counts of repeated searches, are from calculations in our DFT code, another code. The quickest 26 of 28 steps that were searched afresh in both codes had the same sort of outcome, though in one a search found only a part of the path. Their r²SCAN+rVV10 barriers and other energies differed by a mean 0.018 eV (under 2%), and by at most 0.05 eV but for two reaction energies (0.13 and 0.28 eV), whose searches probably found different products. The other 2 weren't compared. RPBE has no dispersion term, so can put a state that dispersion binds, as it does a large adsorbed molecule, far too high. The methods' agreement is therefore also counted without it."}], "members": [{"member": "amorphous SiO₂ with 4.1 F per nm²; site 1; (*O)₃SiF; bond to *O (a back bond)", "note": "Its own record lists a doubt. It's to the lowest product found. The path's own is -1.35 eV in r²SCAN+rVV10.", "r²SCAN+rVV10": -1.42, "HSE06-D3(BJ)": -1.32, "rev-vdW-DF2": -1.35, "RPBE": -0.91}, {"member": "amorphous SiO₂ with 4.1 OH per nm²; site 1; (*O)₃SiF; bond to *O (a back bond)", "note": "Its own record lists a doubt. It counts from a form of the surface 0.25 eV below the prepared one.", "r²SCAN+rVV10": -1.47, "CCSD(T) on a cluster": -1.37, "HSE06-D3(BJ)": -1.33, "rev-vdW-DF2": -1.36, "RPBE": -0.87, "ωB97M-V on a cluster": -1.35}, {"member": "amorphous Si₃N₄ with 4.3 F and 4.3 NH per nm²; site 1; (*N)₃SiF; bond to *N (a back bond)", "note": "Its own record lists a doubt. It's to the lowest product found, which is at another bond or site than the path. The path's own is +0.59 eV in r²SCAN+rVV10.", "r²SCAN+rVV10": -1.04, "HSE06-D3(BJ)": -0.81, "rev-vdW-DF2": -0.79, "RPBE": 0.11}, {"member": "amorphous Si₃N₄ with 4.3 F and 4.3 NH per nm²; site 2; (*N)₂(*NH)SiF; bond to *NH (a back bond)", "note": "Its own record lists a doubt. One of its states has no gap, and so no true spin state. It's to the lowest product found. The lowest product also has N54–Si62 formed, which its energy includes.", "r²SCAN+rVV10": 1.43, "HSE06-D3(BJ)": 1.64, "rev-vdW-DF2": 1.46, "RPBE": 2.44}, {"member": "α-cristobalite SiO₂(101) with 4.9 F per nm²; site 1; (*O)₃SiF; bond to *O (a back bond)", "note": "It's to the lowest product found. The path's own is +0.35 eV in r²SCAN+rVV10.", "r²SCAN+rVV10": 0.28, "HSE06-D3(BJ)": 0.52, "rev-vdW-DF2": 0.48, "RPBE": 1.36}, {"member": "α-cristobalite SiO₂(101) with 4.9 single silanols per nm²; site 1; (*O)₃SiF; bond to *O (a back bond)", "r²SCAN+rVV10": 0.29, "CCSD(T) on a cluster": 0.43, "HSE06-D3(BJ)": 0.49, "rev-vdW-DF2": 0.48, "RPBE": 1.29, "ωB97M-V on a cluster": 0.43}, {"member": "β-Si₃N₄(0001) with 6.0 F and 6.0 NH per nm²; site 1; (*N)₂(*NH)SiF; bond to *NH (a back bond)", "note": "Its own record lists a doubt. The bond may stay as a dative one, so this is an addition across it. It's to the lowest product found. The path's own is +2.80 eV in r²SCAN+rVV10.", "r²SCAN+rVV10": 1.68, "HSE06-D3(BJ)": 1.94, "rev-vdW-DF2": 1.79, "RPBE": 2.99}], "agreement": {"margin": 0.03, "all methods but RPBE and CCSD(T) on a cluster and ωB97M-V on a cluster": {"on_each_member's_sign": {"agree": 7, "disagree": 0}, "on_each_pair's_order": {"agree": 19, "disagree": 0, "too_close_to_tell": 2}}, "all methods": {"on_each_member's_sign": {"agree": 6, "disagree": 1}, "on_each_pair's_order": {"agree": 19, "disagree": 1, "too_close_to_tell": 1}}, "HSE06-D3(BJ) against r²SCAN+rVV10": {"on_each_member's_sign": {"agree": 7, "disagree": 0}, "on_each_pair's_order": {"agree": 19, "disagree": 0, "too_close_to_tell": 2}, "mean_difference": 0.197, "mean_absolute_difference_as_percent_of_the_mean_size": 18.1, "mean_absolute_difference_in_changes_between_members_as_percent_of_their_mean_size": 4.3}, "rev-vdW-DF2 against r²SCAN+rVV10": {"on_each_member's_sign": {"agree": 7, "disagree": 0}, "on_each_pair's_order": {"agree": 19, "disagree": 0, "too_close_to_tell": 2}, "mean_difference": 0.137, "mean_absolute_difference_as_percent_of_the_mean_size": 12.6, "mean_absolute_difference_in_changes_between_members_as_percent_of_their_mean_size": 6.1}, "RPBE against r²SCAN+rVV10": {"on_each_member's_sign": {"agree": 6, "disagree": 1}, "on_each_pair's_order": {"agree": 19, "disagree": 1, "too_close_to_tell": 1}, "mean_difference": 0.951, "mean_absolute_difference_as_percent_of_the_mean_size": 87.5, "mean_absolute_difference_in_changes_between_members_as_percent_of_their_mean_size": 21.7}, "CCSD(T) on a cluster against r²SCAN+rVV10": {"on_each_member's_sign": {"agree": 2, "disagree": 0}, "on_each_pair's_order": {"agree": 1, "disagree": 0}, "mean_difference": 0.12, "mean_absolute_difference_as_percent_of_the_mean_size": 13.6, "mean_absolute_difference_in_changes_between_members_as_percent_of_their_mean_size": 2.3}, "ωB97M-V on a cluster against r²SCAN+rVV10": {"on_each_member's_sign": {"agree": 2, "disagree": 0}, "on_each_pair's_order": {"agree": 1, "disagree": 0}, "mean_difference": 0.13, "mean_absolute_difference_as_percent_of_the_mean_size": 14.8, "mean_absolute_difference_in_changes_between_members_as_percent_of_their_mean_size": 1.1}}}]}